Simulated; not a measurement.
{"material": "amorphous SiO₂/largely crystalline HfO₂ with an oxide layer of 75% Ce and 25% Nb", "family": "dipole layers between amorphous silica and largely crystalline hafnia", "design": {"dopant": "Nb", "codopant": "Ce", "share": 75}, "added_cations_1e14_per_cm2": {"Ce": 5.44, "Nb": 1.81}, "method": "Learned potentials made this structure. NEP89 quenched the two films, and PET-MAD relaxed them, and then, with every mass set to 25 u, melted the middle of the stack at 5000 K, held it at 3200 K for 4.5 ps, cooled it to 1400 K in 9 ps and then to 100 K, and relaxed it. r²SCAN at 500 eV (PAW, Γ point, dipole correction) then relaxed it for up to 12 steps, towards 0.12 eV/Å. Atoms tagged 0 stayed where the potentials put them, and those tagged 2 moved as one body. The undoped stacks' and crystalline oxides' values were calculated beforehand in the DFT code, with the same PAW files. A threshold shift is the vacuum step of a blank, which is the same stack with a layer of HfO₂, less this stack's.", "check_against_measurements": "This method missed its check: for six elements, differences between mean shifts were 0.32 V off, where 0.25 was allowed and predicting no change gives 0.44. That supports a large change's direction, and not its size. The other quantities are unchecked. No measured shift was compared for Ce. No measured shift was compared for Nb.", "limits": "There is no silicon channel, gate metal or fixed charge, and the layer was put at the interface by hand. The potentials have no explicit long-range electrostatics. PET-MAD's energies favour large dipoles more than r²SCAN's do, so it probably exaggerates differences between layers. The slab's free faces can set its gap. The melt's height is fixed by an assumed volume for each oxide, which the added thickness mostly repeats.", "note": "This is one small glass. Its step scatters from glass to glass by 0.6 to 1.2 V, depending on the layer, so only the mean of many is a prediction. A state's shares are as the DFT code divides it among the atoms, and another division would give other shares.", "zero_of_the_shifts": "The blank only adds HfO₂ to HfO₂, which should shift nothing, yet its vacuum step lies 0.26 ± 0.05 V from that of the stack with no layer, for an unknown cause. So the zero of these shifts is unsure by about that much, and those from the blank were mostly more negative than the measured ones.", "threshold_shift_of_all_cells_V": {"mean": -0.548, "standard_error": 0.058, "cells": 121, "mean_from_the_stack_with_no_layer": -0.285}, "r2SCAN": {"vacuum_step_hafnia_less_silica_eV": -0.509, "slab_gap_eV": 0.955, "highest_filled_state_shares": {"O": 0.94, "Si": 0.0, "Hf": 0.04, "Nb": 0.0, "Ce": 0.01}, "lowest_empty_state_shares": {"O": 0.03, "Si": 0.0, "Hf": 0.0, "Nb": 0.0, "Ce": 0.97}, "threshold_shift_V": -0.038, "largest_force_left_eV_per_angstrom": 0.522, "dopants": {"Ce": {"effective_coordination_number": 4.94, "oxygen_bond_angstrom": 2.227, "share_of_its_oxygens_on_Si": 0.38, "share_of_its_oxygens_on_Hf": 0.42}, "Nb": {"effective_coordination_number": 4.74, "oxygen_bond_angstrom": 1.927, "share_of_its_oxygens_on_Si": 0.18, "share_of_its_oxygens_on_Hf": 0.55}}, "Si_O_Si_bridges": 42, "oxygens_on_one_Si": 12, "O_O_bonds": 0}, "structure_from_the_learned_potentials": {"cell_angstrom": [10.5, 10.5, 30.0], "elements": "O O Si Si O O O O O Si O O O Si Si Si O O Si O Si O O Si O Si O Si O O O O O O O Si Si O Si O Si Si Si O O O Si Si O Si O O O O Si O O Si O O O O O O Si O O O O O Si O Hf O O O O Hf Hf Hf O O O O O Hf O Hf O Hf O O O O Hf Hf O O Hf O O O Hf Hf Hf O O O O Hf O O Hf O O Hf Hf O O O O O O O O Hf O Hf O O O O Hf O O O Hf Hf O Hf O O Hf O O O O O O Nb Ce O O O O O Ce O Ce O Nb Ce O O Ce O Ce O O", "tags": "0101110001010011111010110011101101100000001000010100000110111011010100112212122211112121211122221212111212221122211211221221111211121221222112121111111111111111111111111", "positions_angstrom": [[4.548, 9.423, 6.441], [9.825, 3.433, 9.557], [1.286, 8.733, 9.05], [0.805, 2.741, 9.822], [1.179, 1.958, 13.996], [3.561, 0.489, 10.614], [8.358, 1.677, 8.611], [8.595, 7.397, 7.905], [8.01, 4.345, 7.716], [5.056, 5.877, 10.247], [7.079, 8.586, 5.952], [0.905, 1.994, 11.23], [4.397, 6.359, 8.828], [4.321, 5.8, 7.332], [7.057, 0.916, 15.779], [3.713, 10.294, 12.081], [8.908, 8.262, 10.372], [7.493, 8.784, 12.305], [8.862, 7.944, 11.968], [0.946, 1.65, 8.593], [9.39, 7.167, 9.288], [2.76, 8.645, 8.363], [5.929, 1.397, 9.852], [8.661, 3.057, 14.132], [8.089, 6.135, 5.725], [7.242, 4.876, 6.372], [1.456, 1.91, 19.083], [4.325, 1.764, 9.952], [4.88, 9.208, 11.894], [6.336, 0.711, 5.469], [5.95, 7.047, 10.961], [3.754, 5.54, 11.135], [6.229, 2.314, 7.509], [2.233, 4.193, 12.705], [4.093, 0.835, 13.237], [0.662, 1.818, 6.983], [0.393, 9.435, 6.376], [3.767, 2.085, 8.443], [6.037, 2.273, 5.911], [2.039, 2.406, 6.407], [8.977, 3.139, 8.18], [6.831, 1.205, 8.509], [0.847, 9.442, 12.04], [0.237, 0.528, 6.076], [6.647, 10.227, 7.888], [4.456, 2.57, 5.77], [3.451, 2.866, 7.026], [0.28, 1.704, 12.698], [1.895, 8.942, 5.934], [2.929, 4.145, 11.263], [9.952, 2.892, 6.898], [6.951, 3.549, 5.4], [3.434, 4.455, 7.308], [9.718, 8.455, 5.782], [8.378, 7.651, 6.317], [4.043, 2.977, 10.976], [1.874, 3.951, 9.987], [3.227, 8.516, 6.789], [10.417, 0.138, 12.578], [10.4, 8.199, 12.485], [2.353, 9.541, 12.658], [3.613, 6.975, 6.461], [5.77, 7.418, 13.623], [6.138, 4.664, 10.219], [6.135, 9.835, 6.391], [8.94, 5.758, 9.915], [0.512, 7.299, 9.227], [3.388, 2.772, 15.509], [0.296, 9.447, 7.989], [5.799, 5.492, 6.766], [6.007, 8.125, 12.162], [1.186, 9.481, 10.456], [1.39, 0.28, 23.071], [5.225, 9.034, 22.592], [3.94, 5.775, 18.742], [0.022, 0.284, 24.544], [6.385, 7.347, 20.943], [9.227, 2.029, 24.171], [1.389, 7.28, 23.07], [9.227, 9.028, 24.174], [7.136, 3.945, 17.023], [1.222, 9.077, 19.115], [6.479, 2.074, 18.947], [7.617, 4.196, 13.611], [5.27, 7.283, 24.55], [0.442, 5.813, 17.387], [8.082, 0.279, 24.599], [5.21, 5.614, 20.445], [2.502, 2.03, 22.787], [10.186, 5.362, 20.53], [1.118, 3.688, 20.895], [1.934, 7.206, 17.443], [0.022, 7.283, 24.544], [8.082, 3.78, 24.598], [3.974, 9.028, 24.175], [6.638, 7.28, 23.076], [9.133, 7.082, 20.188], [10.474, 5.536, 22.586], [10.3, 1.961, 20.471], [7.75, 2.03, 22.787], [6.41, 7.42, 16.675], [6.324, 0.29, 20.868], [7.792, 7.419, 18.614], [1.389, 3.78, 23.07], [5.147, 8.993, 20.431], [8.081, 7.279, 24.6], [5.27, 0.282, 24.548], [7.751, 5.531, 22.786], [8.608, 6.416, 12.502], [5.068, 2.195, 20.373], [7.752, 9.029, 22.788], [5.27, 3.782, 24.55], [3.974, 5.529, 24.176], [3.744, 8.809, 18.848], [3.903, 7.266, 20.892], [3.975, 2.029, 24.176], [7.724, 0.294, 19.127], [6.792, 5.62, 19.06], [10.475, 9.034, 22.587], [5.224, 5.535, 22.592], [1.039, 7.368, 21.025], [0.022, 3.781, 24.542], [2.829, 3.781, 24.598], [6.477, 9.001, 18.929], [4.468, 8.968, 15.549], [7.834, 3.7, 19.079], [6.393, 3.801, 20.858], [6.639, 0.279, 23.076], [1.107, 0.249, 20.92], [9.042, 3.713, 20.828], [4.021, 5.423, 15.803], [2.83, 0.28, 24.598], [2.441, 7.345, 19.553], [10.474, 2.035, 22.585], [2.503, 9.03, 22.784], [8.979, 9.139, 18.812], [9.226, 5.53, 24.172], [6.638, 3.78, 23.076], [5.223, 2.035, 22.592], [2.409, 3.776, 19.175], [9.021, 1.977, 18.889], [2.829, 7.28, 24.597], [10.17, 9.022, 20.465], [2.502, 5.53, 22.785], [8.074, 1.832, 14.937], [5.605, 1.615, 16.004], [0.516, 5.962, 15.342], [9.767, 3.866, 14.98], [3.849, 3.897, 20.66], [6.457, 8.44, 15.089], [3.99, 7.21, 16.798], [9.081, 0.258, 20.749], [8.264, 7.997, 14.788], [6.664, 10.247, 14.695], [1.6, 4.162, 17.16], [9.365, 2.564, 12.714], [3.596, 0.67, 15.294], [9.055, 6.723, 17.086], [1.769, 4.021, 14.849], [4.023, 2.734, 18.478], [2.353, 0.141, 19.06], [8.844, 5.993, 14.964], [7.646, 0.256, 17.08], [9.582, 4.77, 18.619], [7.957, 4.628, 11.332], [2.627, 0.298, 17.233], [5.158, 3.677, 16.837], [1.347, 5.601, 19.309], [3.84, 0.451, 20.215]]}, "structure_after_r2SCAN": {"cell_angstrom": [10.5, 10.5, 30.0], "elements": "O O Si Si O O O O O Si O O O Si Si Si O O Si O Si O O Si O Si O Si O O O O O O O Si Si O Si O Si Si Si O O O Si Si O Si O O O O Si O O Si O O O O O O Si O O O O O Si O Hf O O O O Hf Hf Hf O O O O O Hf O Hf O Hf O O O O Hf Hf O O Hf O O O Hf Hf Hf O O O O Hf O O Hf O O Hf Hf O O O O O O O O Hf O Hf O O O O Hf O O O Hf Hf O Hf O O Hf O O O O O O Nb Ce O O O O O Ce O Ce O Nb Ce O O Ce O Ce O O", "tags": "0101110001010011111010110011101101100000001000010100000110111011010100112212122211112121211122221212111212221122211211221221111211121221222112121111111111111111111111111", "positions_angstrom": [[4.548, 9.423, 6.441], [9.823, 3.44, 9.547], [1.286, 8.733, 9.05], [0.804, 2.763, 9.795], [1.2, 2.012, 13.943], [3.514, 0.478, 10.541], [8.358, 1.677, 8.611], [8.595, 7.397, 7.905], [8.01, 4.345, 7.716], [5.031, 5.818, 10.224], [7.079, 8.586, 5.952], [0.953, 2.021, 11.202], [4.397, 6.359, 8.828], [4.321, 5.8, 7.332], [6.948, 1.183, 15.574], [3.686, 10.263, 11.994], [8.881, 8.258, 10.371], [7.386, 8.836, 12.207], [8.793, 7.99, 11.982], [0.946, 1.65, 8.593], [9.393, 7.184, 9.287], [2.76, 8.645, 8.363], [5.913, 1.403, 9.849], [8.645, 3.184, 13.993], [8.089, 6.135, 5.725], [7.242, 4.876, 6.372], [1.313, 2.448, 18.89], [4.305, 1.767, 9.952], [4.745, 9.081, 11.671], [6.336, 0.711, 5.469], [5.99, 6.892, 11.018], [3.738, 5.524, 11.132], [6.229, 2.314, 7.509], [2.1, 4.279, 12.647], [4.185, 0.809, 13.1], [0.662, 1.818, 6.983], [0.393, 9.435, 6.376], [3.767, 2.085, 8.443], [6.037, 2.273, 5.911], [2.039, 2.406, 6.407], [8.977, 3.139, 8.18], [6.831, 1.205, 8.509], [0.802, 9.474, 12.031], [0.237, 0.528, 6.076], [6.647, 10.227, 7.888], [4.456, 2.57, 5.77], [3.451, 2.866, 7.026], [0.283, 1.755, 12.65], [1.895, 8.942, 5.934], [2.869, 4.154, 11.246], [9.952, 2.892, 6.898], [6.951, 3.549, 5.4], [3.434, 4.455, 7.308], [9.718, 8.455, 5.782], [8.378, 7.651, 6.317], [3.973, 2.961, 10.994], [1.86, 3.984, 9.936], [3.227, 8.516, 6.789], [10.386, 0.201, 12.532], [10.329, 8.259, 12.489], [2.305, 9.616, 12.662], [3.613, 6.975, 6.461], [5.642, 7.591, 13.624], [6.09, 4.598, 10.115], [6.135, 9.835, 6.391], [8.956, 5.757, 9.881], [0.512, 7.299, 9.227], [3.23, 3.108, 15.382], [0.296, 9.447, 7.989], [5.799, 5.492, 6.766], [5.93, 8.105, 12.101], [1.173, 9.476, 10.455], [1.272, 0.836, 22.893], [5.107, 9.59, 22.414], [3.812, 6.346, 18.632], [-0.096, 0.84, 24.366], [6.31, 7.884, 20.708], [9.109, 2.585, 23.994], [1.271, 7.836, 22.892], [9.109, 9.584, 23.996], [7.166, 4.676, 16.622], [1.108, 9.634, 18.917], [6.341, 2.713, 18.631], [7.495, 4.196, 13.453], [5.152, 7.839, 24.372], [0.358, 6.402, 17.232], [7.964, 0.835, 24.422], [5.099, 6.14, 20.291], [2.384, 2.586, 22.61], [10.095, 5.891, 20.368], [0.999, 4.222, 20.716], [1.862, 7.746, 17.235], [-0.096, 7.839, 24.367], [7.964, 4.336, 24.421], [3.856, 9.584, 23.997], [6.52, 7.836, 22.898], [9.04, 7.599, 20.055], [10.357, 6.092, 22.409], [10.166, 2.498, 20.297], [7.632, 2.586, 22.61], [6.317, 7.822, 16.643], [6.204, 0.906, 20.648], [7.615, 7.963, 18.597], [1.272, 4.336, 22.893], [5.0, 9.563, 20.27], [7.963, 7.835, 24.423], [5.152, 0.838, 24.371], [7.633, 6.087, 22.609], [8.483, 6.463, 12.466], [4.98, 2.748, 20.181], [7.634, 9.585, 22.61], [5.152, 4.338, 24.372], [3.856, 6.085, 23.998], [3.634, 9.358, 18.682], [3.802, 7.833, 20.74], [3.857, 2.585, 23.999], [7.598, 0.833, 18.968], [6.663, 6.089, 18.883], [10.357, 9.59, 22.41], [5.106, 6.091, 22.415], [0.941, 7.94, 20.844], [-0.096, 4.337, 24.365], [2.711, 4.337, 24.421], [6.32, 9.551, 18.797], [4.416, 9.322, 15.395], [7.76, 4.261, 18.885], [6.285, 4.319, 20.683], [6.521, 0.835, 22.899], [0.998, 0.796, 20.723], [8.905, 4.261, 20.631], [4.221, 5.721, 15.782], [2.712, 0.836, 24.421], [2.346, 7.902, 19.394], [10.357, 2.591, 22.408], [2.385, 9.586, 22.606], [8.828, 9.671, 18.698], [9.108, 6.086, 23.995], [6.52, 4.336, 22.898], [5.105, 2.591, 22.414], [2.29, 4.313, 19.029], [8.881, 2.491, 18.703], [2.711, 7.836, 24.42], [10.073, 9.574, 20.306], [2.384, 6.086, 22.608], [8.116, 2.034, 14.917], [5.529, 1.982, 15.633], [0.21, 6.209, 15.281], [9.728, 4.048, 14.788], [3.74, 4.436, 20.484], [6.405, 8.727, 14.983], [3.958, 7.611, 16.705], [8.967, 0.812, 20.59], [8.123, 8.031, 14.646], [6.729, 10.477, 14.508], [1.567, 4.711, 17.018], [9.384, 2.643, 12.625], [3.409, 0.982, 15.057], [8.928, 7.213, 17.076], [1.528, 4.284, 14.807], [3.88, 3.214, 18.326], [2.237, 0.699, 18.894], [8.423, 6.031, 15.246], [7.378, 0.58, 16.956], [9.556, 5.223, 18.43], [7.884, 4.735, 11.301], [2.539, 0.791, 17.048], [5.081, 3.95, 16.619], [1.261, 6.155, 19.156], [3.715, 0.99, 20.056]]}, "run_times": ["melt and quench of 2 cells with the learned potential PET-MAD, 64 runs (169 atoms): 2,095 to 5,695 s each on 4 vCPUs (AMD EPYC, Intel Xeon).", "r²SCAN relaxation, 127 runs (169 atoms): 546 to 6,864 s each on 16 vCPUs (AMD EPYC, Intel Xeon).", "HSE06 single point, 4 runs (169 atoms): 672 to 1,962 s each on 16 vCPUs (AMD EPYC, Intel Xeon).", "r²SCAN relaxation, with no result as it passed its time limit: 21,604 s on 16 vCPUs (Intel Xeon)."]}